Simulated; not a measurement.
{"material": "Li(110) on B-ended VB₂(0001) (aluminium diboride structure)", "family": "metal films on borides", "design": {"metal": "Li(110)", "substrate": "VB2(0001):B"}, "interface": "Li(110) on B-ended VB₂(0001) (aluminium diboride structure)", "metal_structure": "bcc", "model": "A clean film on a clean face, at 0 K. It is strained to a common cell with at least six of its atoms to a layer, and never to a smaller one or a multiple of that, even where the two lattices match, so it usually meets the face at many different sites. The work of adhesion is the work to part them, or twice the metal's surface energy if that is less. The contact angle follows from it by the Young–Dupré equation.", "method": "r²SCAN+rVV10 with PAW at 450 eV, in the DFT code. The learned potential PET-MAD searched for the face's reconstruction and the film's placing, and DFT relaxed the lowest that it found, with the ceramic's lower half held and the film's outer layers rigid. There is no dipole correction. Each material's crystal and surface energy, and an insulator's band edges, were calculated once beforehand, and aren't among this design's timed runs.", "check_against_measurements": {"summary": "The work of adhesion was compared with published wetting, mostly read at second hand (Samsonov 1973, Passerone 2006 and 2007, and others). Nearly all is of liquid drops, whose works were divided by 0.78, the median ratio of the liquids' measured tensions to the calculated surface energies. On 18 pairs, changes were 1.21 J/m² off, against 1.36 for predicting none. All 18 were calculated to wet fully, though 13 were measured at over 90°, perhaps on oxidised faces. Each value is then twice the metal's surface energy, whatever the substrate. With one disputed pair, Cu on TiB₂, the method is no better than predicting no change. The height is unchecked. Those pairs are all on TiB₂, ZrB₂ and HfB₂, so the other borides are unchecked, as are films of Sb, Bi and compounds.", "properties": {"work of adhesion": {"bar": "missed, with an error in a change of 1.21 J/m² where at most 0.45 was allowed, and 55% of signs right where 80% were needed", "least_change_taken_as_resolved": "1.3 J/m²"}}}, "caution": "Some of these results are doubtful; see the notes after them.", "work_of_adhesion_J_per_m2": 1.1, "work_to_part_J_per_m2": 3.68, "work_to_part_before_sides_relax_J_per_m2": 3.96, "work_to_part_by_PET_MAD_J_per_m2": 3.53, "contact_angle_degrees": 0, "metal_surface_energy_J_per_m2": 0.55, "ceramic_surface_energy_mean_of_both_faces_J_per_m2": 3.79, "first_layer_above_highest_ceramic_atom_angstrom": 1.54, "first_layer_to_nearest_ceramic_atom": {"Li–B": {"least_angstrom": 2.29, "mean_angstrom": 2.3}, "Li–V": {"least_angstrom": 3.06, "mean_angstrom": 3.07}}, "area_angstrom2": 77.1, "film_principal_strains": [0.0518, -0.0458], "angle_as_laid_between_film_shortest_in_plane_bond_and_face_shortest_repeat_degrees": 23.4, "k_mesh": [4, 2, 1], "structure_relaxed_by_PET_MAD": {"cell_angstrom": [[-2.983, 5.167, 0.0], [-11.934, -5.167, 0.0], [0.0, 0.0, 27.668]], "elements": ["B", "B", "B", "B", "B", "B", "B", "B", "B", "B", "B", "B", "B", "B", "B", "B", "B", "B", "B", "B", "V", "V", "V", "V", "V", "V", "V", "V", "V", "V", "B", "B", "B", "B", "B", "B", "B", "B", "B", "B", "B", "B", "B", "B", "B", "B", "B", "B", "B", "B", "V", "V", "V", "V", "V", "V", "V", "V", "V", "V", "B", "B", "B", "B", "B", "B", "B", "B", "B", "B", "B", "B", "B", "B", "B", "B", "B", "B", "B", "B", "V", "V", "V", "V", "V", "V", "V", "V", "V", "V", "Li", "Li", "Li", "Li", "Li", "Li", "Li", "Li", "Li", "Li", "Li", "Li", "Li", "Li", "Li", "Li", "Li", "Li", "Li", "Li", "Li", "Li", "Li", "Li", "Li", "Li", "Li", "Li", "Li", "Li", "Li", "Li", "Li", "Li", "Li", "Li"], "positions_angstrom": [[-11.931, -1.718, 12.917], [-10.436, -4.298, 12.922], [-8.943, -1.723, 12.907], [-7.465, 0.856, 12.924], [-10.442, 0.87, 12.902], [-5.977, -1.729, 12.902], [-4.48, 0.861, 12.918], [-5.971, 3.444, 12.917], [-1.492, 0.863, 12.92], [-2.983, 3.447, 12.92], [-10.435, -0.854, 12.924], [-8.941, -3.436, 12.904], [-7.459, -0.868, 12.903], [-5.97, 1.721, 12.916], [-8.957, 1.725, 12.903], [-4.483, -0.866, 12.92], [-2.986, 1.723, 12.922], [-4.477, 4.308, 12.918], [-11.93, -3.441, 12.92], [-13.423, -0.858, 12.918], [-11.935, 0.002, 11.358], [-10.443, -2.584, 11.359], [-8.951, 0.001, 11.356], [-7.459, 2.584, 11.358], [-7.459, -2.584, 11.361], [-5.966, -0.001, 11.358], [-4.475, 2.583, 11.36], [-2.983, 0.001, 11.361], [-1.492, 2.584, 11.361], [-2.984, 5.168, 11.362], [-11.935, -1.722, 9.868], [-10.443, -4.305, 9.868], [-8.952, -1.722, 9.866], [-7.459, 0.862, 9.866], [-10.443, 0.862, 9.865], [-5.967, -1.722, 9.865], [-4.476, 0.862, 9.868], [-5.967, 3.446, 9.868], [-1.493, 0.862, 9.869], [-2.984, 3.446, 9.869], [-10.443, -0.861, 9.867], [-8.951, -3.445, 9.866], [-7.459, -0.861, 9.865], [-5.967, 1.723, 9.867], [-8.95, 1.723, 9.866], [-4.475, -0.861, 9.868], [-2.984, 1.723, 9.869], [-4.475, 4.307, 9.869], [-11.934, -3.444, 9.869], [-13.426, -0.861, 9.868], [-11.934, 0.0, 8.37], [-10.442, -2.584, 8.37], [-8.95, 0.0, 8.37], [-7.459, 2.584, 8.37], [-7.459, -2.584, 8.37], [-5.967, 0.0, 8.37], [-4.475, 2.584, 8.37], [-2.983, 0.0, 8.37], [-1.492, 2.584, 8.37], [0.0, 0.0, 8.37], [-11.935, -1.722, 6.822], [-10.444, -4.306, 6.822], [-8.952, -1.722, 6.822], [-7.46, 0.862, 6.822], [-10.444, 0.862, 6.822], [-5.968, -1.722, 6.822], [-4.477, 0.862, 6.822], [-5.968, 3.446, 6.822], [-1.493, 0.862, 6.822], [-2.985, 3.446, 6.822], [-10.443, -0.861, 6.821], [-8.952, -3.444, 6.821], [-7.46, -0.861, 6.821], [-5.968, 1.723, 6.821], [-8.952, 1.723, 6.821], [-4.476, -0.861, 6.821], [-2.985, 1.723, 6.821], [-4.476, 4.307, 6.821], [-11.935, -3.444, 6.821], [-13.427, -0.861, 6.821], [-11.936, 0.001, 5.5], [-10.444, -2.583, 5.5], [-8.952, 0.001, 5.5], [-7.461, 2.584, 5.5], [-7.461, -2.583, 5.5], [-5.969, 0.001, 5.5], [-4.477, 2.584, 5.5], [-2.985, 0.001, 5.5], [-1.494, 2.584, 5.5], [-0.002, 0.001, 5.5], [-13.4, 2.605, 14.389], [-11.926, 0.046, 14.374], [-11.937, 5.172, 14.372], [-16.398, 2.574, 14.392], [-14.907, -0.003, 14.395], [-17.927, 0.003, 14.402], [-19.408, 2.597, 14.39], [-20.904, -0.045, 14.379], [-22.405, 2.57, 14.377], [-14.271, 5.054, 17.316], [-11.648, 3.398, 17.106], [-9.086, 1.757, 17.138], [-16.693, 3.501, 17.283], [-14.009, 1.649, 17.297], [-18.965, 1.707, 17.264], [-16.364, -0.0, 17.288], [-21.372, 0.131, 17.319], [-18.715, -1.644, 17.287], [-14.238, 3.432, 19.711], [-11.586, 1.71, 19.711], [-11.918, 5.155, 19.711], [-16.559, 1.71, 19.711], [-13.907, -0.012, 19.711], [-18.879, -0.012, 19.711], [-19.21, 3.432, 19.711], [-21.2, -1.735, 19.711], [-21.531, 1.71, 19.711], [-14.404, 5.155, 22.168], [-11.752, 3.432, 22.168], [-9.1, 1.71, 22.168], [-16.724, 3.432, 22.168], [-14.072, 1.71, 22.168], [-19.045, 1.71, 22.168], [-16.393, -0.012, 22.168], [-21.365, -0.012, 22.168], [-18.713, -1.735, 22.168]]}, "structure_relaxed_by_DFT": {"cell_angstrom": [[-2.983, 5.167, 0.0], [-11.934, -5.167, 0.0], [0.0, 0.0, 27.668]], "elements": ["B", "B", "B", "B", "B", "B", "B", "B", "B", "B", "B", "B", "B", "B", "B", "B", "B", "B", "B", "B", "V", "V", "V", "V", "V", "V", "V", "V", "V", "V", "B", "B", "B", "B", "B", "B", "B", "B", "B", "B", "B", "B", "B", "B", "B", "B", "B", "B", "B", "B", "V", "V", "V", "V", "V", "V", "V", "V", "V", "V", "B", "B", "B", "B", "B", "B", "B", "B", "B", "B", "B", "B", "B", "B", "B", "B", "B", "B", "B", "B", "V", "V", "V", "V", "V", "V", "V", "V", "V", "V", "Li", "Li", "Li", "Li", "Li", "Li", "Li", "Li", "Li", "Li", "Li", "Li", "Li", "Li", "Li", "Li", "Li", "Li", "Li", "Li", "Li", "Li", "Li", "Li", "Li", "Li", "Li", "Li", "Li", "Li", "Li", "Li", "Li", "Li", "Li", "Li"], "positions_angstrom": [[-11.927, -1.719, 12.892], [-10.432, -4.301, 12.9], [-8.943, -1.722, 12.885], [-7.464, 0.857, 12.9], [-10.44, 0.868, 12.881], [-5.973, -1.726, 12.888], [-4.477, 0.861, 12.901], [-5.969, 3.445, 12.899], [-1.488, 0.862, 12.902], [-2.98, 3.446, 12.901], [-10.435, -0.856, 12.894], [-8.943, -3.44, 12.883], [-7.46, -0.867, 12.89], [-5.971, 1.72, 12.895], [-8.956, 1.724, 12.885], [-4.483, -0.865, 12.903], [-2.984, 1.722, 12.904], [-4.475, 4.307, 12.901], [-11.928, -3.444, 12.898], [-13.421, -0.859, 12.898], [-11.934, 0.001, 11.362], [-10.44, -2.583, 11.362], [-8.949, 0.0, 11.362], [-7.459, 2.584, 11.364], [-7.458, -2.582, 11.379], [-5.966, -0.0, 11.364], [-4.475, 2.584, 11.37], [-2.983, 0.001, 11.37], [-1.49, 2.584, 11.369], [-2.982, 5.168, 11.369], [-11.934, -1.722, 9.864], [-10.442, -4.306, 9.865], [-8.95, -1.722, 9.864], [-7.457, 0.862, 9.864], [-10.442, 0.862, 9.864], [-5.966, -1.722, 9.864], [-4.474, 0.862, 9.865], [-5.966, 3.446, 9.865], [-1.492, 0.861, 9.866], [-2.983, 3.445, 9.866], [-10.442, -0.861, 9.864], [-8.95, -3.445, 9.864], [-7.458, -0.861, 9.864], [-5.966, 1.723, 9.865], [-8.95, 1.723, 9.864], [-4.474, -0.861, 9.866], [-2.983, 1.723, 9.866], [-4.475, 4.306, 9.866], [-11.934, -3.445, 9.865], [-13.426, -0.862, 9.864], [-11.934, 0.0, 8.37], [-10.442, -2.584, 8.37], [-8.95, 0.0, 8.37], [-7.459, 2.584, 8.37], [-7.459, -2.584, 8.37], [-5.967, 0.0, 8.37], [-4.475, 2.584, 8.37], [-2.983, 0.0, 8.37], [-1.492, 2.584, 8.37], [0.0, 0.0, 8.37], [-11.935, -1.722, 6.822], [-10.444, -4.306, 6.822], [-8.952, -1.722, 6.822], [-7.46, 0.862, 6.822], [-10.444, 0.862, 6.822], [-5.968, -1.722, 6.822], [-4.477, 0.862, 6.822], [-5.968, 3.446, 6.822], [-1.493, 0.862, 6.822], [-2.985, 3.446, 6.822], [-10.443, -0.861, 6.821], [-8.952, -3.444, 6.821], [-7.46, -0.861, 6.821], [-5.968, 1.723, 6.821], [-8.952, 1.723, 6.821], [-4.476, -0.861, 6.821], [-2.985, 1.723, 6.821], [-4.476, 4.307, 6.821], [-11.935, -3.444, 6.821], [-13.427, -0.861, 6.821], [-11.936, 0.001, 5.5], [-10.444, -2.583, 5.5], [-8.952, 0.001, 5.5], [-7.461, 2.584, 5.5], [-7.461, -2.583, 5.5], [-5.969, 0.001, 5.5], [-4.477, 2.584, 5.5], [-2.985, 0.001, 5.5], [-1.494, 2.584, 5.5], [-0.002, 0.001, 5.5], [-13.398, 2.605, 14.426], [-11.919, 0.026, 14.432], [-11.936, 5.172, 14.425], [-16.393, 2.569, 14.438], [-14.888, -0.004, 14.465], [-17.915, 0.004, 14.456], [-19.404, 2.601, 14.443], [-20.897, -0.024, 14.435], [-22.4, 2.567, 14.428], [-14.334, 5.098, 17.355], [-11.679, 3.443, 17.163], [-9.043, 1.739, 17.23], [-16.72, 3.507, 17.285], [-14.05, 1.703, 17.287], [-18.954, 1.683, 17.281], [-16.351, 0.009, 17.282], [-21.326, 0.074, 17.375], [-18.612, -1.712, 17.275], [-14.238, 3.437, 19.722], [-11.586, 1.715, 19.722], [-11.917, 5.16, 19.722], [-16.558, 1.715, 19.722], [-13.906, -0.008, 19.722], [-18.878, -0.008, 19.722], [-19.21, 3.437, 19.722], [-21.199, -1.73, 19.722], [-21.53, 1.715, 19.722], [-14.403, 5.16, 22.179], [-11.751, 3.437, 22.179], [-9.099, 1.715, 22.179], [-16.724, 3.437, 22.179], [-14.072, 1.715, 22.179], [-19.044, 1.715, 22.179], [-16.392, -0.008, 22.179], [-21.364, -0.008, 22.179], [-18.713, -1.73, 22.179]]}, "work_of_adhesion_is_capped": "The calculated work to part is larger than the metal's own work of cohesion, so the work of adhesion is the latter. The work to part is the interface's, and a margin of under about 0.1 J/m² doesn't settle which would break first.", "notes_on_the_results": {"warnings": ["The first layer's atoms have moved sideways against one another by 1.2 Å in rms, so that layer has turned or rearranged under the rest of the film, and the results are for that structure. In PET-MAD this placing takes 3.53 J/m² to part, against a median of 3.79 for all 16."]}, "run_times": ["search of a film's placings with PET-MAD (126 atoms): 175 s on 16 vCPUs (Intel Xeon).", "r²SCAN+rVV10 relaxation of a slab, 5 runs (36 to 126 atoms): 30 to 210 s each on 16 vCPUs (AMD EPYC, Intel Xeon)."]}